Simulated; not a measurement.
{"formula": "CsVO2(SeO3)", "space_group": "P2_1", "property": "second-order optical susceptibility", "method": {"name": "r²SCAN perturbation theory to third order, for the electrons at low frequency with the ions held", "program": "The DFT code, with our own scripts for the figures over directions", "known_error": "In our tests on 17 crystals with gaps over 1.5 eV in r²SCAN, a main entry was typically 15% from the one measured with infrared light and at worst 3 times it, in NaNO₂, and small entries were far rougher."}, "notes": ["The response has local fields but no excitons, and keeps r²SCAN's own gap, which is about 3.4 eV on its k-mesh, though a mesh can miss the band edges.", "d is half of χ⁽²⁾, in Voigt's notation with x along a, y along b and z normal to both. Symmetry, and Kleinman's at low frequency, gives the entries that aren't listed, and all change sign in the inverted crystal.", "A powder's d is Kurtz and Perry's root mean square over orientations, which ignores phase matching. The largest d is a size, without its sign.", "Miller's ratio is the powder's d over the cube of the mean linear susceptibility.", "The remaining notes are on the crystal's structure and ground state.", "In a chromate or an alkali metal's vanadate, the gap in r²SCAN can be too wide, as four were by 15 to 23% in our tests."], "values": {"powder_d_pm_per_V": 3.49, "largest_d_with_pump_and_harmonic_polarised_alike_pm_per_V": 5.85, "light_polarised_for_that_d": "at θ = 65° from z and φ = 126° from x", "d_pm_per_V": {"d22": -4.51, "d14": 2.23, "d16": -2.23, "d23": -1.19}, "refractive_indices_for_light_polarised": {"along b": 1.743, "at θ = 80° from z and φ = 180° from x": 1.746, "at θ = 10° from z and φ = 0° from x": 1.804}, "miller_ratio_pm_per_V": 0.369}, "structure": {"cell": {"a": 7.916, "b": 7.909, "c": 9.495, "beta": 92.67}, "sites": [["Cs", "2a", 0.0924, 0, 0.1338], ["Cs", "2a", 0.3779, 0.2345, 0.6089], ["V", "2a", 0.0802, 0.5425, 0.2691], ["V", "2a", 0.4291, 0.6758, 0.7643], ["Se", "2a", 0.1191, 0.7435, 0.5533], ["Se", "2a", 0.3823, 0.4643, 0.0715], ["O", "2a", 0.0043, 0.1035, 0.5428], ["O", "2a", 0.0282, 0.3092, 0.334], ["O", "2a", 0.0668, 0.1341, 0.8275], ["O", "2a", 0.1872, 0.4048, 0.1267], ["O", "2a", 0.2233, 0.5982, 0.6616], ["O", "2a", 0.2422, 0.6715, 0.2896], ["O", "2a", 0.3301, 0.5034, 0.9002], ["O", "2a", 0.4189, 0.8626, 0.6876], ["O", "2a", 0.4224, 0.0715, 0.3083], ["O", "2a", 0.4727, 0.2658, 0.0587]], "relaxed_in": "r²SCAN", "starting_structure": "a calculated one from the Materials Project"}, "ground_state": {"method": "r²SCAN", "program": "dft", "energy_above_hull_meV_per_atom": 0, "magnetic_order": "none"}, "run_times": {"this_property": ["r²SCAN DFPT Raman tensors and χ⁽²⁾ with their ground state (32 atoms, 2×2×2 k-mesh, 18-point k-mesh for the density and further k-points of its own for the field's response): 4.0 min on 16 vCPUs (Intel Xeon)."]}}